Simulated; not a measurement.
{"formula": "TlNdSe2", "space_group": "R-3m", "property": "electric field gradients and quadrupole couplings", "method": {"name": "r²SCAN+rVV10", "program": "our DFT code", "known_error": "In our tests on 74 crystals, 83 quadrupole couplings of various elements lay typically 10% from the measured ones, and within 25% four times in five, though small ones can be far off."}, "notes": ["The gradients are for atoms at rest. Vzz is the tensor's principal value of largest size.", "Spin–orbit coupling is left out, which can move the gradients at and beside Tl. In our tests it moved some heavy elements' by next to nothing, and Bi's in Bi₂Se₃ by over half.", "We haven't compared a gradient at Tl with measurement, so the known error doesn't cover it.", "The remaining notes are on the crystal's structure and ground state.", "Nd is calculated as trivalent, with its 4f electrons held in the core, so their moment and levels are left out. Its PAW file is pslibrary's, regenerated with an added f projector that was set by agreement with VASP.", "The gap in r²SCAN+rVV10 is typically 20 to 30% too narrow, by our tests.", "The ground state's values with spin–orbit coupling are our DFT code's without it, plus the changes that VASP finds in r²SCAN, since our DFT code can't add it with our PAW files that hold 4f electrons in the core."], "structure": {"cell": {"a": 4.277, "c": 23}, "sites": [["Tl", "3a", 0, 0, 0], ["Nd", "3b", 0, 0, 0.5], ["Se", "6c", 0, 0, 0.2379]], "relaxed_in": "r²SCAN+rVV10", "starting_structure": "a calculated one from the Materials Project"}, "values": {"sites": {"Tl": {"Vzz_1e21_V_per_m2": -4.83, "asymmetry": 0.0}, "Nd": {"Vzz_1e21_V_per_m2": null}, "Se": {"Vzz_1e21_V_per_m2": 2.21, "asymmetry": 0.0, "Vzz_axis": "along c"}}}, "ground_state": {"method": "r²SCAN+rVV10", "program": "our DFT code", "energy_above_hull_meV_per_atom": 0, "magnetic_order_without_4f_moments": "none"}, "notes_on_the_results": {"notes": ["In 10²¹ V/m², Vzz comes out as +1.83 (asymmetry 0.00) at Nd. That isn't given as a value, since the 4f electrons are frozen as a round shell, which leaves out their own gradient.", "By Löwdin's projections, Se's p orbital along the axis of Vzz holds 1.54 electrons, and the two across it 1.57 each on average. These counts move charge from anions to cations, so they compare only between sites with like neighbours, and to about 0.03 electron. In our tests an imbalance of under 0.2 electron followed the gradient poorly."]}, "run_times": {"this_property": ["Our DFT code, r²SCAN+rVV10 single point with electric field gradients (4 atoms, 392 k-points): 7 s on 4 vCPUs (AMD EPYC).", "Our DFT code, r²SCAN+rVV10 single point (4 atoms, 392 k-points): 8 s on 4 vCPUs (AMD EPYC).", "Together these used 60 vCPU-seconds."]}}